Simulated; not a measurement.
{"formula": "ZnGeN2", "space_group": "Pna2_1", "property": "vacancy", "of": {"defect": "Zn vacancy", "charge": 0}, "method": {"name": "r²SCAN supercell, relaxed in a fixed cell", "program": "dft", "known_error": "In 25 pure metals the vacancy's energy was 0.3 eV from the measured one on average and up to 1.1 eV off, and five vacancies other than O's in compounds with a gap were 0.2 to 1.1 eV too low; no alloy or metallic compound was checked, and of magnetic compounds only two oxides, whose O vacancies were 0.3 and 0.9 eV too high."}, "notes": ["It is in a supercell of 128 atoms that repeats every 12.2 Å.", "In the compound the chemical potential of Zn is at most its element's, and wherever it is lower, the vacancy costs less by as much.", "Only the neutral defect was calculated, though in a crystal with a gap a charged one may cost less.", "The remaining notes are on the crystal's structure and ground state.", "The gap in r²SCAN is typically 20 to 30% too narrow, by our tests."], "caution": "Some of these results are doubtful; see the notes after them.", "values": {"formation_energy_with_its_atom_put_in_its_element_eV": 5.42, "the_same_with_no_atom_moved_eV": 5.76, "element_as": "hcp Zn (space group P6_3/mmc)", "change_of_net_moment_muB": 2.0}, "structure": {"cell": {"a": 5.447, "b": 6.425, "c": 5.188}, "sites": [["Zn", "4a", 0.0837, 0.1246, 0], ["Ge", "4a", 0.0767, 0.6254, 0.0008], ["N", "4a", 0.0661, 0.61, 0.3595], ["N", "4a", 0.0979, 0.1403, 0.3929]], "relaxed_in": "r²SCAN", "starting_structure": "a measured one from the Crystallography Open Database"}, "ground_state": {"method": "r²SCAN", "program": "dft", "energy_above_hull_meV_per_atom": 0, "magnetic_order": "none"}, "notes_on_the_results": {"notes": ["Relaxing moves the nearest atoms: 4 N by 0.14 Å outwards on average.", "The crystal's gap in r²SCAN is 2.30 eV, and the vacancy leaves 2.0 empty states in it, about 0.3 eV above the valence band. Its filled levels lie up to about 0.2 eV above the valence band.", "Many real oxides, nitrides and halides trap a hole on one or two anions beside a cation's vacancy, and a functional without exact exchange tends to spread it. So such a vacancy's empty levels may lie much deeper in the gap, and nothing here shows that it is a shallow acceptor.", "A learned potential (PET-OMat) gave DFT its first guess, and found no other low minimum by pushing the atoms around this vacancy. Four further starting structures for DFT had a new bond between two of the vacancy's anions. Those gave no clearly lower form. Also relaxed: the same site from a starting structure with bonded anions, 2.12 eV higher (its largest move is N's 1.44 Å, its shortest new contact is N–N at 1.25 Å and its highest filled level lies about 0.4 eV above the valence band); the same site from a starting structure with bonded anions, 2.39 eV higher (its largest move is N's 1.22 Å, its shortest new contact is N–N at 1.37 Å and its highest filled level lies about 0.6 eV above the valence band)."]}, "run_times": {"this_property": ["The learned potential PET-OMat, relaxations of a supercell with a vacancy (127 atoms, 1 defect position): 67 s on 16 vCPUs (AMD EPYC).", "r²SCAN relaxation in a fixed cell, 10 runs (4 k-points): from 45 s (128 atoms, 4 steps) to 2.8 min (127 atoms, 18 steps) on 16 vCPUs (AMD EPYC), summing to 19 min.", "r²SCAN single point, 18 runs (127 atoms, spin-polarised): from 62 s (4 k-points) to 4.4 min (16 k-points) on 16 vCPUs, summing to 29 min.", "r²SCAN single point, 2 runs (16 atoms): 8 s (32 k-points) and 15 s (128 k-points) on 4 vCPUs (AMD EPYC).", "Together these used 13 vCPU-hours.", "Its runs, timed or not, include those on the perfect crystal, but not any shared ones behind its element's energy."]}}